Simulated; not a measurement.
{"formula": "CoTa3S6", "space_group": "P6_322", "property": "relaxed structure and formation energy", "method": {"name": "r²SCAN", "program": "dft", "known_error": "On magnetic metals in our tests, it missed measured formation enthalpies by 0.08 eV per atom and volumes by 2% on average. Its competing phases and elements may have used any of our builds. Put on one zero, their energies agreed within 0.13 meV per atom in nine of ten, but about one magnetic run in fifty ended in another state."}, "notes": ["A learned potential took the relaxation's first steps, and DFT finished it. No distortion of lower symmetry was looked for, except any that an order of spins or orbitals brings, so the crystal may be unstable against one.", "The values with spin–orbit coupling rest on a further run, with no atom moved and the spins started along c. All the others leave it out.", "The hull is built from a list of measured and predicted phases of these elements, in the same method. Most of those were relaxed by a learned potential and then loosely by DFT, which in a few left the potential's cell as it was.", "In our tests the cohesive energies of 22 transition metals missed by 0.4 eV per atom on average, and a compound carries its elements' errors in proportion.", "The states at the Fermi level are averaged over about 0.1 eV.", "A label such as Ta1 counts that element's sites, in the structure's order.", "Our list of phases has no other structure of this formula, so none was compared.", "The relaxed crystal is itself among the listed phases, one from the Materials Project.", "Without a U, r²SCAN can turn an insulating sulfide or selenide with moments into a metal, as r²SCAN did GaV₄S₈ in our tests, though most such metals had no gap in HSE06 either.", "r²SCAN can give a metal moments that are too large, or that the real one lacks, and can choose the wrong order."], "caution": "Some of these results are doubtful; see the notes after them.", "values": {"formation_energy_eV_per_atom": -1.163, "energy_above_hull_meV_per_atom": 0, "cohesive_energy_eV_per_atom": 5.8, "band_gap_eV": 0.0, "states_at_fermi_level_per_eV_per_atom": 0.32, "unenhanced_sommerfeld_coefficient_mJ_per_K2_per_mol_of_atoms": 0.74, "density_g_per_cm3": 7.6, "volume_Å3_per_atom": 17.35, "magnetic_order": "antiferromagnetic", "kind_of_order_is_decided_in_this_method": false, "net_moment_μB_per_formula_unit": 0.0, "formation_energy_with_spin_orbit_eV_per_atom": -1.159, "band_gap_with_spin_orbit_eV": 0.0, "states_at_fermi_level_with_spin_orbit_per_eV_per_atom": 0.31, "dimensions_of_bonding": 3, "is_polar": false, "nearest_neighbours_Å": {"Co–S": 2.41, "Ta–S": 2.47}, "neighbours": {"Co": "6 S at 2.41 Å and 2 Ta at 3.03 Å [CoS₆ octahedron]", "Ta1": "6 S at 2.47 Å and 6 Ta at 3.33 Å [TaS₆ trigonal prism]", "Ta2": "6 S (3 at 2.47 and 3 at 2.49 Å), 1 Co at 3.03 Å and 6 Ta at 3.33 Å [TaS₆ trigonal prism]", "S": "1 Co at 2.41 Å and 3 Ta (2 at 2.47 and 1 at 2.49 Å)"}, "lowest_mixture_of_other_formulas": [{"formula": "CoTa4S8", "space_group": "P6_3/mmc", "share_of_atoms": 0.975, "formation_energy_eV_per_atom": -1.177, "structure_is_by_analogy": true}, {"formula": "Co", "share_of_atoms": 0.025}], "energy_above_that_mixture_meV_per_atom": -16}, "measured": ["Measured: band gap 0 eV (metallic, no gap)."], "structure": {"cell": {"a": 5.771, "c": 12.031}, "sites": [["Co", "2c", "1/3", "2/3", 0.25], ["Ta", "2a", 0, 0, 0], ["Ta", "4f", "1/3", "2/3", 0.5016], ["S", "12i", 0.0004, 0.3326, 0.1294]], "relaxed_in": "r²SCAN", "before_relaxation": {"source": "a calculated one from the Materials Project", "space_group": "P6_322", "cell": {"a": 5.784, "c": 12.023}, "sites": [["Co", "2c", "1/3", "2/3", 0.25], ["Ta", "2a", 0, 0, 0], ["Ta", "4f", "1/3", "2/3", 0.5013], ["S", "12i", 0.0001, 0.3325, 0.1291]]}}, "notes_on_the_results": {"notes": ["Through its 6 S, Co shares faces with 2 Ta, and corners with 12 Ta. Through its 6 S, Ta1 shares edges with 6 Ta, and corners with 6 Co. Through its 6 S, Ta2 shares a face with 1 Co, edges with 6 Ta, and corners with 3 Co.", "The formation energy is relative to ferromagnetic fcc Co (lower in r²SCAN than its usual form), bcc Ta and orthorhombic S₈.", "The magnetic order is undecided, since the lowest states are too close to rank with confidence.", "In its magnetic order, a distortion shifts atoms by up to 0.01 Å, which is averaged out in the structure that is given."]}, "run_times": {"relaxation_and_ground_state": ["The learned potential PET-OMat, first guess at the structure, which DFT may not use (20 atoms): 9 s on 4 vCPUs (AMD EPYC).", "r²SCAN single point, 10 runs: from 25 s (20 atoms, 75 k-points, spin-polarised, light settings) to 3.4 min (40 atoms, 96 k-points, spin-polarised, light settings) on 4 vCPUs, summing to 13 min.", "r²SCAN single point, 2 runs (40 atoms, spin-polarised): 5 s (96 k-points, light settings) and 6 s (200 k-points) on one H100 GPU.", "r²SCAN single point, 4 runs (spin-polarised): from 9 s (20 atoms, 75 k-points, light settings) to 36 s (40 atoms, 96 k-points, light settings) on 16 vCPUs, summing to 77 s.", "r²SCAN relaxation (20 atoms, 196 k-points, spin-polarised, 7 steps): 1.7 min on 4 vCPUs (AMD EPYC 9R45).", "r²SCAN relaxation (40 atoms, 60 k-points, spin-polarised, 5 steps): 50 s on 16 vCPUs (AMD EPYC).", "r²SCAN relaxation, 2 runs (20 atoms, spin-polarised): 5 s (240 k-points, 3 steps) and 6 s (120 k-points, 7 steps) on one H100 GPU.", "r²SCAN single point with band energies (40 atoms, 200 k-points, bands at 87 k-points, spin-polarised): 5.4 min on 16 vCPUs (Intel Xeon).", "r²SCAN single point with density of states (40 atoms, 45 k-points, 360-point k-mesh for the density of states, spin-polarised): 7 s on one H100 GPU.", "r²SCAN+SOC single point with density of states (40 atoms, 45 k-points, 360-point k-mesh for the density of states): 25 min on 16 vCPUs (AMD EPYC).", "Together these used 9.8 vCPU-hours and 29 s of an H100."]}}